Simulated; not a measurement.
{"material": "amorphous In₄₆Sn₃₁Si₁₇Ge₆ oxide", "nominal_atomic_percent": {"Ge": 2.17, "In": 16.61, "O": 63.9, "Si": 6.14, "Sn": 11.19}, "how_its_cells_were_made": "The learned potential PET-MAD-S 1.6 cooled 6 melts of about 98 atoms (starting temperature 3300 to 3700 K) at 73 to 82 K/ps, with its pressure corrected to DFT's, to 45% of their starting temperature, and then to 300 K in a few ps. VASP, in r²SCAN+rVV10 without spin, then relaxed each glass's atoms and volume at 0 K. Springs kept the hot anions from pairing. So fast a quench leaves more disorder than a real glass has, and the composition may really crystallise or unmix.", "cell": "Number 3 of 6. One cell's values scatter about the glass's.", "atoms_in_the_cell": {"Ge": 2, "In": 16, "O": 62, "Si": 6, "Sn": 11}, "structure": {"method": "A learned potential's quench, last relaxed in r²SCAN+rVV10 by our DFT code.", "cubic_cell_side_angstrom": 10.698, "positions_angstrom": {"Ge": [[9.55, 2.01, 9.52], [4.37, 9.49, 0.14]], "In": [[1.57, 4.08, 0.09], [8.2, 1.74, 2.96], [9.29, 4.66, 4.46], [1.24, 0.08, 0.21], [8.23, 10.29, 5.64], [3.55, 1.64, 8.44], [6.51, 5.16, 7.28], [0.63, 7.48, 0.62], [6.43, 3.71, 10.21], [0.13, 1.33, 6.25], [4.06, 6.61, 10.28], [7.59, 7.47, 10.25], [9.81, 9.39, 8.77], [6.48, 9.59, 2.67], [5.78, 9.68, 8.12], [3.16, 0.03, 5.19]], "O": [[7.45, 7.87, 1.62], [1.93, 4.41, 8.7], [5.46, 8.16, 9.86], [9.55, 7.86, 6.94], [1.97, 5.35, 6.22], [1.58, 7.23, 2.65], [7.81, 1.64, 9.93], [4.58, 1.43, 5.26], [10.1, 0.44, 9.95], [4.97, 6.23, 6.4], [1.68, 1.66, 4.81], [3.27, 10.68, 1.1], [2.34, 3.04, 1.85], [7.47, 3.41, 4.13], [6.71, 8.98, 6.41], [8.0, 0.1, 1.43], [6.73, 7.6, 4.02], [8.27, 5.6, 6.11], [9.63, 7.77, 10.02], [2.0, 9.78, 3.71], [0.57, 1.04, 2.04], [9.85, 8.94, 4.54], [7.65, 9.74, 9.46], [10.5, 2.44, 8.1], [2.87, 8.21, 0.52], [5.66, 1.14, 7.92], [5.05, 5.15, 8.88], [8.54, 5.81, 2.82], [0.13, 5.48, 0.82], [3.57, 3.29, 6.94], [7.18, 0.21, 3.99], [10.38, 3.42, 5.75], [3.86, 10.09, 9.16], [9.79, 0.86, 4.27], [3.3, 5.1, 0.59], [8.01, 1.39, 6.7], [10.0, 5.55, 8.15], [3.61, 7.07, 4.23], [4.09, 9.13, 6.67], [7.7, 5.37, 10.62], [5.91, 5.7, 2.36], [10.08, 3.25, 10.61], [7.33, 3.43, 8.31], [1.16, 9.23, 9.35], [7.35, 3.3, 1.44], [4.39, 4.03, 4.42], [1.36, 8.47, 6.22], [5.13, 2.14, 2.34], [10.69, 6.55, 5.02], [2.96, 7.12, 8.48], [4.94, 8.66, 1.67], [0.9, 4.54, 3.63], [9.73, 3.25, 2.7], [5.76, 0.05, 0.2], [0.17, 9.31, 1.42], [7.57, 6.78, 8.23], [4.61, 9.45, 4.06], [2.22, 1.86, 10.12], [6.01, 3.25, 6.31], [2.25, 0.38, 7.18], [4.72, 2.59, 10.06], [9.94, 10.31, 6.92]], "Si": [[6.8, 2.18, 7.33], [4.52, 2.96, 5.63], [10.6, 8.04, 5.68], [8.9, 6.43, 7.38], [7.37, 0.21, 10.63], [7.14, 6.7, 2.72]], "Sn": [[3.2, 8.45, 2.72], [5.87, 3.83, 3.03], [9.07, 4.54, 1.17], [3.76, 1.95, 0.96], [5.19, 7.96, 5.36], [0.96, 2.62, 3.22], [1.86, 6.07, 4.3], [3.44, 5.36, 7.58], [0.51, 4.28, 7.32], [2.45, 9.03, 7.87], [0.1, 10.15, 3.19]]}}, "density": {"method": "The volume that VASP's r²SCAN+rVV10 gave after the learned potential's quench.", "known_error": "It was 4% from the measured density (root mean square) in 45 oxide glasses and dense films.", "g_per_cm3": 6.03}, "thermal_conductivity": {"method": "Calculated by the harmonic theory of Allen and Feldman, in r²SCAN+rVV10 without spin, by our plane-wave PAW DFT code. That relaxed the cell's atoms again at its volume, to 0.003 eV/Å, and found its force constants by perturbation theory, at 500 eV and Γ. They were interpolated to 4×4×4 wavevectors, with the long-ranged forces of the Born charges. A mode's diffusivity sums its couplings to the others by the heat flux, and we gave that sum's delta function a Gaussian's standard deviation of 1.2 meV, which is four spacings of the lower half of the modes. The modes have Bose–Einstein statistics, and the structure is frozen at every temperature. Anharmonicity, the long free paths of sound waves, any electrons' heat and a film's interfaces are left out.", "known_error": "It usually reads low, and it failed its check on films. For about 55 bulk oxide glasses at room temperature, it gave a median 0.8 of the measured value, and 0.65 to 1.1 for eight in ten. About a quarter of those were measured as diffusivities, which we multiplied by our own heat capacities. For 19 oxide and nitride films the median was 0.8 too, but that range was 0.5 to 1.6, and it predicted the changes between one laboratory's films no better than assuming none. In–Zn and In–Ga–Zn oxides read 0.45 to 0.75, and no oxide of Hf or Zr could be checked. Other temperatures are nearly unchecked, and the cold values can be much lower still, as Si₃N₄'s was at 100 K.", "at_300_k_w_per_m_k": 0.708, "along_x_y_and_z_at_300_k_w_per_m_k": [0.684, 0.734, 0.708], "by_temperature_w_per_m_k": {"100 K": 0.399, "150 K": 0.525, "200 K": 0.61, "250 K": 0.668, "300 K": 0.708, "400 K": 0.758, "500 K": 0.785, "600 K": 0.802}}, "dielectric_response": {"method": "Perturbation theory in r²SCAN+rVV10 by our DFT code, on a shifted 2×2×2 mesh, with the ions' part from the harmonic modes at Γ. One soft mode can dominate that part in a cell.", "known_error": "These weren't themselves checked against measurements. In 356 oxide cells both constants were a median 2% above those of a method in VASP, whose static constant erred by about 25% against measured oxides. That one was 1.6 to 1.8 times too high for five of nine films with much La or Zr, and only 0.4 to 0.6 of the four highest measured constants, those of Nb₂O₅, SrTa₂O₆, LaLuO₃ and a bismuth borate.", "electronic_dielectric_constant": 3.97, "static_dielectric_constant": 14.8, "mean_born_charges_e": {"Ge": 3.76, "In": 3.36, "O": -2.01, "Si": 3.33, "Sn": 3.97}}, "run_times": ["r²SCAN+rVV10 relaxation, perturbation theory with a field and Allen–Feldman sums in our DFT code (97 atoms): 601 s on 16 vCPUs (AMD EPYC)."]}